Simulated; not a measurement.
{"material": "amorphous SiO₂/largely crystalline HfO₂ with an oxide layer of 75% Ce and 25% Nb", "family": "dipole layers between amorphous silica and largely crystalline hafnia", "design": {"dopant": "Nb", "codopant": "Ce", "share": 75}, "added_cations_1e14_per_cm2": {"Ce": 5.44, "Nb": 1.81}, "method": "Learned potentials made this structure. NEP89 quenched the two films, and PET-MAD relaxed them, and then, with every mass set to 25 u, melted the middle of the stack at 5000 K, held it at 3200 K for 4.5 ps, cooled it to 1400 K in 9 ps and then to 100 K, and relaxed it. r²SCAN at 500 eV (PAW, Γ point, dipole correction) then relaxed it for up to 12 steps, towards 0.12 eV/Å. Atoms tagged 0 stayed where the potentials put them, and those tagged 2 moved as one body. The undoped stacks' and crystalline oxides' values were calculated beforehand in the DFT code, with the same PAW files. A threshold shift is the vacuum step of a blank, which is the same stack with a layer of HfO₂, less this stack's.", "check_against_measurements": "This method missed its check: for six elements, differences between mean shifts were 0.32 V off, where 0.25 was allowed and predicting no change gives 0.44. That supports a large change's direction, and not its size. The other quantities are unchecked. No measured shift was compared for Ce. No measured shift was compared for Nb.", "limits": "There is no silicon channel, gate metal or fixed charge, and the layer was put at the interface by hand. The potentials have no explicit long-range electrostatics. PET-MAD's energies favour large dipoles more than r²SCAN's do, so it probably exaggerates differences between layers. The slab's free faces can set its gap. The melt's height is fixed by an assumed volume for each oxide, which the added thickness mostly repeats.", "note": "This is one small glass. Its step scatters from glass to glass by 0.6 to 1.2 V, depending on the layer, so only the mean of many is a prediction. A state's shares are as the DFT code divides it among the atoms, and another division would give other shares.", "zero_of_the_shifts": "The blank only adds HfO₂ to HfO₂, which should shift nothing, yet its vacuum step lies 0.26 ± 0.05 V from that of the stack with no layer, for an unknown cause. So the zero of these shifts is unsure by about that much, and those from the blank were mostly more negative than the measured ones.", "threshold_shift_of_all_cells_V": {"mean": -0.548, "standard_error": 0.058, "cells": 121, "mean_from_the_stack_with_no_layer": -0.285}, "r2SCAN": {"vacuum_step_hafnia_less_silica_eV": -0.288, "slab_gap_eV": 1.096, "highest_filled_state_shares": {"Si": 0.0, "O": 0.95, "Hf": 0.05, "Ce": 0.0, "Nb": 0.0}, "lowest_empty_state_shares": {"Si": 0.0, "O": 0.04, "Hf": 0.0, "Ce": 0.95, "Nb": 0.0}, "threshold_shift_V": -1.625, "largest_force_left_eV_per_angstrom": 0.081, "dopants": {"Ce": {"effective_coordination_number": 4.56, "oxygen_bond_angstrom": 2.192, "share_of_its_oxygens_on_Si": 0.5, "share_of_its_oxygens_on_Hf": 0.27}, "Nb": {"effective_coordination_number": 5.21, "oxygen_bond_angstrom": 1.963, "share_of_its_oxygens_on_Si": 0.18, "share_of_its_oxygens_on_Hf": 0.45}}, "Si_O_Si_bridges": 42, "oxygens_on_one_Si": 12, "O_O_bonds": 0}, "structure_from_the_learned_potentials": {"cell_angstrom": [10.5, 10.5, 30.0], "elements": "Si Si O O O O Si Si O Si Si Si O O Si O O O O O Si Si Si O Si Si O O Si Si O Si O O O O O Si Si O O O O O O O O O O O Si O Si O O O Si O O O Si O O O O O O O O Si Si O O O O O O O O Hf Hf O Hf Hf O O Hf O O Hf Hf O O O Hf O O O O O O O Hf O O Hf Hf Hf Hf O O Hf Hf O O O Hf Hf O O O O O O Hf O O Hf Hf O O O O Hf O O Hf O O O Hf O Hf O Ce O O Nb O O Ce Ce O Ce O O O O Ce O O Nb O O O O Ce O O", "tags": "0101000101110111110101010110000011101111000110111011010110100001100110101222221122222221122112121212111111122221122122211121221212122111112211111111111111111111111111111", "positions_angstrom": [[0.085, 1.847, 6.487], [1.077, 8.215, 9.511], [5.733, 1.923, 9.149], [0.918, 5.478, 13.08], [9.48, 2.924, 5.855], [9.494, 8.159, 6.426], [8.336, 3.964, 6.482], [1.779, 9.164, 12.178], [6.788, 7.422, 6.197], [3.978, 3.066, 11.822], [7.006, 1.936, 10.124], [2.127, 1.373, 13.579], [6.843, 3.628, 5.908], [3.322, 8.702, 12.257], [4.697, 8.1, 11.646], [5.475, 2.973, 12.333], [5.068, 6.809, 12.572], [6.886, 0.759, 11.235], [8.656, 5.58, 6.378], [4.304, 10.423, 14.546], [0.212, 9.227, 6.778], [1.856, 4.224, 13.44], [4.4, 2.756, 8.754], [8.745, 4.304, 12.652], [8.275, 7.118, 6.858], [8.708, 7.338, 9.982], [1.507, 9.306, 10.606], [4.267, 8.167, 5.415], [3.259, 9.254, 6.166], [3.869, 7.798, 8.534], [1.657, 8.867, 6.054], [5.261, 3.991, 6.169], [0.31, 2.449, 17.14], [8.235, 5.969, 10.702], [0.676, 8.094, 12.671], [4.216, 2.88, 5.544], [3.44, 1.687, 12.649], [5.03, 9.431, 15.606], [5.659, 6.83, 14.118], [3.734, 3.101, 10.196], [1.594, 2.156, 5.938], [10.28, 0.24, 6.291], [2.362, 7.375, 8.962], [4.64, 7.896, 10.005], [1.438, 0.063, 12.926], [8.092, 7.309, 8.479], [8.409, 1.484, 9.422], [3.094, 4.285, 12.392], [8.185, 10.148, 13.033], [3.715, 9.208, 7.736], [8.507, 4.409, 11.071], [8.153, 8.698, 10.719], [5.203, 6.975, 6.094], [7.257, 3.461, 10.622], [8.313, 3.641, 8.063], [4.278, 9.343, 17.046], [7.366, 9.739, 11.704], [0.012, 2.103, 8.088], [10.337, 7.276, 9.965], [4.516, 6.73, 7.534], [3.172, 1.799, 6.214], [5.078, 5.465, 5.469], [3.427, 1.845, 7.826], [9.737, 0.561, 15.025], [9.748, 3.692, 10.217], [3.462, 0.288, 5.658], [4.916, 3.97, 7.781], [2.077, 1.347, 15.174], [9.789, 6.927, 14.574], [9.313, 2.744, 8.956], [0.706, 6.927, 13.802], [0.502, 9.185, 8.396], [8.232, 0.738, 18.948], [4.352, 4.202, 22.772], [1.875, 2.446, 24.53], [4.684, 5.951, 24.584], [9.934, 2.444, 24.584], [1.876, 5.949, 24.53], [6.569, 9.939, 15.526], [9.365, 5.984, 19.193], [3.241, 9.448, 23.057], [7.124, 9.45, 24.528], [5.829, 7.697, 24.158], [0.578, 4.194, 24.159], [4.352, 0.699, 22.773], [1.824, 7.699, 22.571], [0.577, 7.695, 24.158], [0.435, 2.438, 20.591], [8.256, 2.406, 20.924], [0.58, 0.694, 24.16], [8.492, 9.447, 23.056], [0.149, 7.65, 18.839], [5.712, 5.849, 20.655], [9.604, 0.696, 22.772], [4.165, 2.433, 19.24], [7.074, 7.695, 22.571], [2.898, 4.262, 19.067], [1.875, 9.446, 24.53], [0.393, 9.423, 20.654], [7.126, 5.95, 24.531], [5.34, 4.115, 18.706], [2.974, 9.475, 20.884], [6.818, 4.139, 20.421], [5.702, 2.471, 20.695], [2.954, 2.374, 20.891], [1.491, 7.688, 20.452], [1.528, 4.238, 20.47], [3.241, 5.951, 23.057], [5.827, 0.697, 24.159], [4.683, 9.447, 24.584], [7.122, 2.446, 24.528], [4.312, 9.463, 19.212], [9.417, 9.384, 19.084], [9.935, 5.945, 24.582], [1.824, 4.198, 22.574], [1.528, 9.765, 16.768], [8.491, 2.444, 23.058], [8.492, 5.946, 23.056], [4.681, 2.451, 24.585], [8.223, 9.441, 20.854], [9.948, 3.918, 15.016], [2.774, 0.582, 18.869], [9.602, 4.193, 22.773], [8.199, 4.069, 18.983], [3.242, 2.45, 23.056], [7.074, 0.697, 22.572], [5.088, 2.586, 15.353], [5.826, 4.199, 24.16], [9.474, 2.385, 19.202], [7.072, 4.199, 22.574], [8.213, 5.914, 20.9], [1.824, 0.7, 22.572], [9.603, 7.696, 22.77], [6.794, 7.69, 20.474], [5.353, 7.7, 19.03], [2.936, 6.016, 20.915], [6.833, 0.709, 20.438], [1.418, 5.759, 16.886], [4.353, 7.699, 22.77], [9.934, 9.445, 24.583], [1.526, 0.614, 20.478], [0.379, 5.936, 20.67], [4.234, 5.93, 19.245], [7.594, 2.567, 14.377], [5.757, 1.373, 13.86], [4.823, 7.892, 15.029], [2.851, 7.753, 18.926], [0.222, 4.426, 16.728], [4.044, 6.101, 17.161], [9.094, 9.17, 17.035], [9.373, 1.905, 13.679], [4.177, 4.189, 16.232], [5.342, 0.734, 18.947], [8.63, 9.094, 15.158], [5.717, 9.48, 20.718], [5.887, 9.146, 11.999], [1.166, 2.702, 13.156], [0.258, 0.611, 18.765], [8.205, 5.179, 14.658], [2.343, 4.202, 14.963], [1.968, 7.337, 14.708], [1.724, 1.077, 17.099], [3.237, 2.35, 17.309], [9.158, 5.435, 16.969], [7.244, 7.246, 14.166], [0.153, 4.279, 18.796], [2.469, 7.745, 16.702], [8.127, 7.643, 18.984], [5.742, 5.341, 14.769]]}, "structure_after_r2SCAN": {"cell_angstrom": [10.5, 10.5, 30.0], "elements": "Si Si O O O O Si Si O Si Si Si O O Si O O O O O Si Si Si O Si Si O O Si Si O Si O O O O O Si Si O O O O O O O O O O O Si O Si O O O Si O O O Si O O O O O O O O Si Si O O O O O O O O Hf Hf O Hf Hf O O Hf O O Hf Hf O O O Hf O O O O O O O Hf O O Hf Hf Hf Hf O O Hf Hf O O O Hf Hf O O O O O O Hf O O Hf Hf O O O O Hf O O Hf O O O Hf O Hf O Ce O O Nb O O Ce Ce O Ce O O O O Ce O O Nb O O O O Ce O O", "tags": "0101000101110111110101010110000011101111000110111011010110100001100110101222221122222221122112121212111111122221122122211121221212122111112211111111111111111111111111111", "positions_angstrom": [[0.085, 1.847, 6.487], [1.054, 8.169, 9.48], [5.733, 1.923, 9.149], [0.91, 5.11, 12.976], [9.48, 2.924, 5.855], [9.494, 8.159, 6.426], [8.336, 3.964, 6.482], [1.767, 8.87, 12.167], [6.788, 7.422, 6.197], [3.96, 2.779, 11.802], [6.991, 1.877, 10.14], [2.15, 1.045, 13.506], [6.843, 3.628, 5.908], [3.311, 8.419, 12.212], [4.722, 7.917, 11.612], [5.486, 2.566, 12.16], [5.141, 6.581, 12.449], [6.883, 0.572, 11.109], [8.656, 5.58, 6.378], [4.307, 10.08, 14.452], [0.212, 9.227, 6.778], [1.798, 3.874, 13.503], [4.4, 2.756, 8.754], [8.731, 4.204, 12.665], [8.275, 7.118, 6.858], [8.729, 7.234, 9.96], [1.449, 9.203, 10.637], [4.267, 8.167, 5.415], [3.259, 9.254, 6.166], [3.869, 7.798, 8.534], [1.657, 8.867, 6.054], [5.261, 3.991, 6.169], [0.392, 2.064, 16.971], [8.247, 5.881, 10.69], [0.687, 7.746, 12.583], [4.216, 2.88, 5.544], [3.395, 1.336, 12.482], [5.025, 9.078, 15.504], [5.684, 6.51, 14.013], [3.685, 3.058, 10.198], [1.594, 2.156, 5.938], [10.28, 0.24, 6.291], [2.362, 7.375, 8.962], [4.681, 7.834, 9.971], [1.411, -0.291, 12.995], [8.092, 7.309, 8.479], [8.406, 1.482, 9.416], [3.194, 3.921, 12.666], [8.103, 10.031, 13.006], [3.715, 9.208, 7.736], [8.52, 4.333, 11.088], [8.2, 8.573, 10.732], [5.203, 6.975, 6.094], [7.27, 3.392, 10.657], [8.313, 3.641, 8.063], [4.288, 8.972, 16.945], [7.351, 9.597, 11.645], [0.012, 2.103, 8.088], [10.348, 7.166, 9.873], [4.516, 6.73, 7.534], [3.172, 1.799, 6.214], [5.078, 5.465, 5.469], [3.427, 1.845, 7.826], [9.73, 0.21, 14.987], [9.769, 3.661, 10.226], [3.462, 0.288, 5.658], [4.916, 3.97, 7.781], [2.148, 1.071, 15.084], [9.817, 6.604, 14.496], [9.313, 2.744, 8.956], [0.719, 6.562, 13.7], [0.502, 9.185, 8.396], [8.233, 0.315, 18.823], [4.339, 3.764, 22.64], [1.862, 2.008, 24.397], [4.671, 5.513, 24.451], [9.921, 2.006, 24.452], [1.862, 5.511, 24.398], [6.57, 9.559, 15.434], [9.387, 5.569, 19.052], [3.228, 9.01, 22.924], [7.111, 9.012, 24.396], [5.816, 7.259, 24.026], [0.565, 3.756, 24.027], [4.339, 0.261, 22.64], [1.811, 7.261, 22.439], [0.564, 7.257, 24.026], [0.426, 2.022, 20.456], [8.253, 1.985, 20.78], [0.567, 0.256, 24.027], [8.479, 9.009, 22.924], [0.141, 7.257, 18.739], [5.702, 5.411, 20.522], [9.591, 0.258, 22.639], [4.182, 2.01, 19.132], [7.061, 7.257, 22.439], [2.909, 3.829, 18.929], [1.862, 9.009, 24.397], [0.382, 9.021, 20.532], [7.113, 5.512, 24.399], [5.348, 3.704, 18.535], [2.959, 9.045, 20.755], [6.835, 3.723, 20.287], [5.704, 2.064, 20.56], [2.946, 1.945, 20.758], [1.484, 7.274, 20.332], [1.534, 3.814, 20.34], [3.228, 5.513, 22.925], [5.814, 0.259, 24.027], [4.67, 9.01, 24.451], [7.109, 2.009, 24.396], [4.315, 9.039, 19.12], [9.414, 8.966, 18.98], [9.922, 5.507, 24.449], [1.811, 3.76, 22.441], [1.548, 9.4, 16.576], [8.478, 2.007, 22.925], [8.478, 5.508, 22.924], [4.668, 2.013, 24.452], [8.209, 9.004, 20.718], [9.942, 3.543, 14.92], [2.785, 0.174, 18.751], [9.589, 3.755, 22.64], [8.211, 3.646, 18.831], [3.228, 2.012, 22.924], [7.061, 0.259, 22.44], [5.003, 2.277, 15.075], [5.813, 3.761, 24.028], [9.462, 1.966, 19.073], [7.058, 3.761, 22.441], [8.214, 5.475, 20.751], [1.811, 0.262, 22.44], [9.589, 7.258, 22.637], [6.798, 7.256, 20.341], [5.348, 7.275, 18.905], [2.926, 5.591, 20.773], [6.832, 0.282, 20.312], [1.371, 5.504, 16.967], [4.34, 7.262, 22.638], [9.921, 9.007, 24.451], [1.517, 0.204, 20.355], [0.38, 5.504, 20.524], [4.229, 5.513, 19.131], [7.586, 2.304, 14.306], [5.791, 0.982, 13.72], [4.814, 7.543, 14.923], [2.853, 7.347, 18.805], [0.361, 4.038, 16.61], [4.058, 5.694, 17.033], [9.11, 8.753, 16.929], [9.39, 1.633, 13.696], [4.21, 3.799, 16.165], [5.349, 0.306, 18.838], [8.651, 8.761, 15.05], [5.713, 9.048, 20.601], [5.88, 8.998, 12.005], [1.169, 2.371, 13.093], [0.269, 0.212, 18.613], [8.213, 4.867, 14.697], [2.056, 3.891, 15.1], [2.015, 6.893, 14.584], [1.771, 0.683, 16.991], [3.323, 1.932, 17.188], [9.214, 5.033, 16.82], [7.262, 6.926, 14.115], [0.176, 3.84, 18.642], [2.485, 7.37, 16.592], [8.125, 7.207, 18.845], [5.738, 5.017, 14.649]]}, "run_times": ["melt and quench of 2 cells with the learned potential PET-MAD, 64 runs (169 atoms): 2,095 to 5,695 s each on 4 vCPUs (AMD EPYC, Intel Xeon).", "r²SCAN relaxation, 127 runs (169 atoms): 546 to 6,864 s each on 16 vCPUs (AMD EPYC, Intel Xeon).", "HSE06 single point, 4 runs (169 atoms): 672 to 1,962 s each on 16 vCPUs (AMD EPYC, Intel Xeon).", "r²SCAN relaxation, with no result as it passed its time limit: 21,604 s on 16 vCPUs (Intel Xeon)."]}